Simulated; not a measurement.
{"formula": "ZrZn3", "space_group": "Pmmn", "property": "optical response and colour of a metal", "method": {"name": "r²SCAN", "program": "dft", "known_error": "In our tests on 21 metals, its reflectance near 633 nm missed the measured one by 4 percentage points in the median, but by 19 to 28 in copper, TiN and AuAl₂, and in an earlier test by 38 in VN."}, "notes": ["The spectrum is that of independent particles, without local fields or spin–orbit coupling. The free electrons' damping isn't calculated, but taken as 0.1 eV. The transitions between bands are smeared by 0.1 eV, and their lifetimes, which would smooth peaks and dips, are left out.", "A reflectance is a flat surface's at normal incidence, and the colour is that of its mirror reflection in daylight. They and ε are means over polarisations. The film is free-standing and has that mean ε, and the sunlight is AM1.5G. The sphere is far smaller than the wavelength, and a value for a range is a mean over photon energy. The dip is the lowest clear local minimum from 390 to 750 nm, and its place is only rough.", "The lowest plasmon is taken as the first energy at which ε₁ rises through zero with an ε₂ under 2, or under 5 if that zero is sharp. The strongest peak of energy loss can lie far higher. Over 8 eV ε₁ often grazes zero, so the plasmon can be many eV wide, and another zero could have counted. Its energy hasn't been tested against measurement."], "caution": "The crystal's structure or ground state is in some doubt; see the notes after the results.", "values": {"unscreened_plasma_energy_of_free_electrons_eV": 4.7, "least_unscreened_plasma_energy_over_polarisations_eV": 3.72, "polarisation_of_plasmon_and_onset": "along a", "lowest_plasmon_eV": 14.37, "interband_onset_eV": null, "reflectance_percent": {"450 nm": 38, "550 nm": 43, "633 nm": 50, "650 nm": 51}, "permittivity_at_633_nm": {"ε1": -1.2, "ε2": 13}, "dip_in_reflectance": {"wavelength_nm": 420, "reflectance_percent": 36}, "interband_ε2": {"0.5 eV": 57, "0.75 eV": 38, "1 eV": 23, "1.25 eV": 22, "1.5 eV": 20, "2 eV": 13, "3 eV": 10, "5 eV": 11}, "plasmonic_quality_−ε1/ε2_at_633_nm": 0.09, "colour_CIELAB": {"L*": 73, "a*": 1, "b*": 7, "C*": 7}, "sunlight_absorbed_by_an_opaque_piece_percent": 45, "daylight_through_a_10_nm_film_percent": 35, "width_of_hyperbolic_range_eV": 0.0, "absorption_of_a_small_sphere_in_water_um2_per_um3": {"400 to 700 nm": 18, "700 to 1350 nm": 6.8}, "mean_interband_ε2_from_800_to_2500_nm": 30}, "structure": {"origin_choice": 2, "cell": {"a": 4.095, "b": 5.525, "c": 5.732}, "sites": [["Zr", "2a", 0.25, 0.25, 0.097], ["Zn", "2b", 0.25, 0.75, 0.2488], ["Zn", "4e", 0.25, 0.5032, 0.638]], "relaxed_in": "r²SCAN", "starting_structure": "a calculated one from the Alexandria database"}, "ground_state": {"method": "r²SCAN", "program": "dft", "energy_above_hull_meV_per_atom": 19, "magnetic_order": "none"}, "notes_on_the_results": {"notes": ["The free electrons' plasma energy is 4.70 eV (5.4 along a, 4.8 along b and 3.7 along c). The plasmon is given for light polarised along a, where the crystal conducts best. That polarisation's ε₁ first rises through zero at 1.27 eV, but with an ε₂ of 16 that is too damped to count as a plasmon. The lowest zero that is sharp, or has little loss, is the plasmon at 14.37 eV.", "Up to 8 eV, the mean ε₂ of the transitions between bands has local peaks of 57 at 0.5 eV and 19 at 4.0 eV. For light polarised along a, the ε₂ of the transitions between bands is already over 1 at 0.3 eV, the lowest energy that is looked at, so no onset is given. A clear window, in which it stays under 1 just above the plasmon, is looked for only where the plasmon lies under 5 eV.", "At 633 nm, by axis, ε is 0.22 + 16i along a, 0.62 + 13i along b and −4.4 + 12i along c. Depending on the polarisation, it reflects 49% along a, 45% along b and 54% along c, a contrast of 9 points.", "Between 0.5 and 5 eV, a small sphere of it in water absorbs with its most prominent peak at 2.67 eV, where its cross-section for each volume is 21 μm² per μm³ and ε is 0.94 + 10i for the polarisation that absorbs most. By 5 eV that cross-section has risen further, to 50. The sphere's plasmon needs ε₁ near −3.5 and a small ε₂.", "From 1.27 eV to 2.19 eV, ε₁ is negative for one polarisation and positive for another, and that is the widest of several such stretches. But to count as hyperbolic it has to be larger in size than ε₂ in both, and no such range is 0.05 eV wide. Within that stretch it comes nearest at 1.52 eV, where ε is 4.1 + 18i along a, −7.0 + 14i along b and −8.3 + 29i along c.", "The remaining notes are on the crystal's structure and ground state.", "The crystal lies 19 meV per atom above another structure of this formula, one from the Materials Project in space group P6_3/mmc."]}, "run_times": {"this_property": ["r²SCAN single point with independent-particle optics (8 atoms, 480 k-points, 240-point k-mesh for the optics, 100 bands, k·p interpolation between the k-points): 89 s on 4 vCPUs (Intel Xeon)."]}}